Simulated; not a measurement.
{"formula": "HoAsSe", "space_group": "Pnma", "property": "lattice thermal conductivity", "of": {"temperature_K": 300}, "method": {"name": "the phonons' Boltzmann equation with three-phonon, four-phonon and isotope scattering but none by electrons, and wave-like tunnelling between branches, on forces from r²SCAN", "program": "Our DFT code, phono3py 4.13 and FourPhonon 1.3, with our own scripts for the force constants", "known_error": "In our test of r²SCAN near 300 K on 44 crystals that are bonded in three dimensions, it lay typically 13% above single crystals' measured values and 50% above polycrystals', and one in ten was off by a factor of 2. None of those was a metal or a magnet, or held hydrogen."}, "notes": ["The crystal is taken as perfectly ordered, and any mixing of its elements on one kind of site, as in a solid solution, would usually lower the conductivity, and greatly if their masses differ widely.", "The conductivity is a mean over directions, for the perfect lattice as it is at 0 K, whether or not that survives to this temperature.", "The force constants were fitted to the forces in 118 randomly displaced supercells, without the long-range forces of Born charges, which need a gap.", "In r²SCAN the crystal has no gap, or one of under 0.1 eV. Heat that electrons carry, which is most of a good metal's, is left out, and so is their scattering of phonons. In our test, InAs, InSb and black phosphorus, whose calculated gaps are under 0.1 eV, came within 13% of their measured conductivities. Cu, TiC and θ-TaN came within 15% of the lattice's part in published calculations that have that scattering, but W was 4 times as high. Al was about 2 to 3.5 times as high as published even without it. TiN, HfN, TaC and NbC, which were checked for their high values, were 4 to 9 times as high as published lattice parts.", "The strongest bonds set the cubic forces' share, which says little of a loosely held atom.", "The carriers' medians are weighted by the heat that each mode carries, and that of the free path needn't be the product of the other two. These medians follow whichever modes still carry the heat, so more scattering can raise them.", "The carriers' speed along a direction is only its part that way, and the figures that name no direction are of the mean.", "Branches are counted from the lowest at each wavevector.", "The phonons' mesh has 675 wavevectors, and a listed mode's share of the heat is that of all its equivalent wavevectors together. The modes nearest Γ also stand for the longer waves that the mesh misses, so their shares, and those of the lowest frequencies, depend on the mesh.", "Tunnelling between branches is in the conductivity, and is left out of the shares of the heat and of the medians.", "The grains' walls are taken to scatter every phonon. The values by axis within one grain include tunnelling.", "The 4f levels of Ho, which scatter phonons and hold heat in a real crystal, are left out.", "The heat capacity and the diffusivity too are the vibrations' alone.", "The supercells' electrons are smeared by 0.2 eV, which weakens any anomaly that comes from the Fermi surface.", "Wavevectors q are in the reciprocal axes of the conventional cell.", "Our tests of these vibrations against measurement had no crystal with a partly filled 4f shell in the core.", "The remaining notes are on the crystal's structure and ground state.", "Ho is calculated as trivalent, with its 4f electrons held in the core, so their moment and levels are left out. Its PAW file is pslibrary's, regenerated with an added f projector that was set by agreement with VASP."], "caution": "Some of these results are doubtful; see the notes after them.", "structure": {"cell": {"a": 17.392, "b": 3.876, "c": 3.91}, "sites": [["Ho", "4c", 0.1397, 0.25, 0.2356], ["As", "4c", 0.0017, 0.25, 0.7141], ["Se", "4c", 0.3125, 0.25, 0.2377]], "relaxed_in": "r²SCAN", "starting_structure": "a calculated one from the Materials Project"}, "values": {"conductivity_W_per_m_K": 5.8, "conductivity_by_axis_W_per_m_K": {"a": 2.6, "b": 7.9, "c": 6.9}, "isotopically_pure_conductivity_W_per_m_K": 5.9, "conductivity_in_100_nm_grains_W_per_m_K": 4.5, "conductivity_by_axis_within_one_100_nm_grain_W_per_m_K": {"a": 1.8, "b": 6.3, "c": 5.4}, "frequency_below_which_heat_is_carried_in_100_nm_grains_cm-1": {"50%": 88, "90%": 153}, "percent_of_heat_by_the_lowest_three_branches_in_100_nm_grains": 25, "lattice_thermal_diffusivity_mm2_per_s": 3.2, "isochoric_heat_capacity_MJ_per_m3_K": 1.81, "heat_carriers": {"median_free_path_nm": 18, "median_speed_km_per_s": 2.0, "median_lifetime_ps": 9.7, "percent_of_heat_capacity_that_carries_half_the_heat": 5.3}, "heat_carriers_along_the_best_direction": {"median_speed_km_per_s": 1.6, "median_lifetime_ps": 9.6, "percent_of_heat_capacity_that_carries_half_the_heat": 3.8}, "heat_carriers_along_the_worst_direction": {"median_speed_km_per_s": 1.6, "median_lifetime_ps": 12, "percent_of_heat_capacity_that_carries_half_the_heat": 0.57}, "frequency_below_which_heat_is_carried_cm-1": {"50%": 78, "90%": 142}, "percent_of_heat_by_frequency_cm-1": {"0 to 40": 22, "40 to 60": 13, "60 to 80": 16, "80 to 100": 13, "100 to 120": 17, "120 to 140": 7, "140 to 160": 3, "160 to 180": 3, "over 180": 4}, "percent_of_heat_by_branch": {"1": 10, "2": 10, "3": 11, "4": 5, "5": 10, "6": 4, "7 to 36": 50}, "modes_that_carry_the_most_heat": [{"branch": 5, "at": "q = (1/3, 1/15, 1/15)", "equivalent_wavevectors": 8, "frequency_cm-1": 44, "speed_km_per_s": 4.2, "lifetime_ps": 16, "percent_of_heat": 1.4}, {"branch": 3, "at": "q = (0, 1/15, 0)", "equivalent_wavevectors": 2, "frequency_cm-1": 26, "speed_km_per_s": 4.4, "lifetime_ps": 47, "percent_of_heat": 1.4}, {"branch": 3, "at": "q = (0, 0, 1/15)", "equivalent_wavevectors": 2, "frequency_cm-1": 24, "speed_km_per_s": 4.2, "lifetime_ps": 50, "percent_of_heat": 1.4}, {"branch": 3, "at": "q = (1/3, 0, 0)", "equivalent_wavevectors": 2, "frequency_cm-1": 27, "speed_km_per_s": 4.0, "lifetime_ps": 40, "percent_of_heat": 1.2}, {"branch": 5, "at": "q = (1/3, 1/15, 0)", "equivalent_wavevectors": 4, "frequency_cm-1": 35, "speed_km_per_s": 4.0, "lifetime_ps": 25, "percent_of_heat": 1.1}, {"branch": 5, "at": "q = (1/3, 0, 1/15)", "equivalent_wavevectors": 4, "frequency_cm-1": 35, "speed_km_per_s": 3.8, "lifetime_ps": 27, "percent_of_heat": 1.1}, {"branch": 3, "at": "q = (0, 1/15, 1/15)", "equivalent_wavevectors": 4, "frequency_cm-1": 38, "speed_km_per_s": 4.6, "lifetime_ps": 18, "percent_of_heat": 1.0}, {"branch": 1, "at": "q = (1/3, 1/15, 1/15)", "equivalent_wavevectors": 8, "frequency_cm-1": 25, "speed_km_per_s": 2.4, "lifetime_ps": 34, "percent_of_heat": 1.0}], "heat_capacity_weighted_anharmonic_linewidth_percent_of_frequency": 0.75, "cubic_forces_at_classical_thermal_displacements_percent_of_harmonic": 17, "four_phonon_percent_of_heat_carrying_phonons_scattering": 9, "tunnelling_percent_of_conductivity": 2}, "ground_state": {"method": "r²SCAN", "program": "our DFT code", "energy_above_hull_meV_per_atom": 0, "magnetic_order_without_4f_moments": "none"}, "notes_on_the_results": {"notes": ["The conductivity would be 12% higher without four-phonon scattering, and 4% lower in the relaxation-time approximation.", "Our own correction for the longest sound waves, which phono3py's mesh samples poorly, gives 7% of the conductivity.", "By the fitted force constants, the lowest optical mode at Γ is 38 cm⁻¹, moving the atoms mostly along b, with 67% of its kinetic energy on Ho and 32% on Se; and the lowest mode of the waves that double the cell, at q = (1/2, 0, 0), is 22 cm⁻¹, moving the atoms mostly along b, with 54% of its kinetic energy on Ho, 25% on Se and 22% on As. Under 40 cm⁻¹ the fit can be off by tens of cm⁻¹, and can hide a weak instability. A mode can be low because its atoms are heavy, so these shares needn't show which atom is held most loosely.", "A separate calculation of its harmonic spectrum, by frozen waves, found no imaginary mode at its own wavevectors.", "The remaining notes are on the crystal's structure and ground state.", "Only estimates put some other structures of this formula higher, so one may still be lower. They rest partly on a stored DFT result in VASP's r²SCAN, shifted by a fit to the scale of our DFT code's r²SCAN, and partly on a structure that a learned potential relaxed, and DFT didn't.", "The ground state's bands, in r²SCAN, touch or overlap only slightly, and that functional can close a real gap."]}, "run_times": {"this_property": ["Drawing of randomly displaced supercells: 1 s on 4 vCPUs (Intel Xeon).", "Our DFT code, r²SCAN single point, 122 runs: from 25 s (36 atoms, 30 k-points) to 2.1 min (60 atoms, 32 k-points) on 16 vCPUs (AMD EPYC), summing to 2.6 h.", "phono3py and FourPhonon, phonon Boltzmann transport with three-phonon scattering and randomly sampled four-phonon processes, after a fit of force constants to given forces (12 atoms, 675 three-phonon q-points): 3.8 min on 16 vCPUs (AMD EPYC).", "Together these used 43 vCPU-hours."]}}